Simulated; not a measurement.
{"formula": "MgPd3Al9", "space_group": "C2/m", "property": "plasma frequency and Fermi velocity", "method": {"name": "r²SCAN", "program": "The DFT code and BoltzTraP2 26.3.1", "known_error": "In our tests on 28 metals, its plasma frequencies missed the measured ones by 13% in the median and were mostly too high, most of all in the magnets Fe and FeSn, at 1.7 and 2.6 times the measured."}, "notes": ["BoltzTraP2 interpolated the bands from 2191 irreducible k-points. The sums over the Fermi surface are at 300 K, without spin–orbit coupling. The plasma frequency is Drude's, unscreened. All electrons are taken to have one mean free path λ, which isn't calculated. Correlations that make electrons heavier are left out."], "structure": {"cell": {"a": 5.283, "b": 12.541, "c": 6.798, "beta": 112.04}, "sites": [["Mg", "2a", 0, 0, 0], ["Pd", "2d", 0, 0.5, 0.5], ["Pd", "4e", 0.25, 0.25, 0], ["Al", "2c", 0, 0, 0.5], ["Al", "8j", 0.1044, 0.3898, 0.2146], ["Al", "8j", 0.1709, 0.1764, 0.3434]], "relaxed_in": "r²SCAN", "starting_structure": "a calculated one from the Alexandria database"}, "values": {"plasma_frequency_eV": 4.15, "rms_fermi_velocity_1e5_m_per_s": 6.63, "resistivity_times_mean_free_path_1e-16_ohm_m2": 20.4, "lowest_plasma_frequency_eV": 3.79, "highest_plasma_frequency_eV": 4.4, "resistivity_times_mean_free_path_along_best_axis_1e-16_ohm_m2": 18.5, "resistivity_times_mean_free_path_along_worst_axis_1e-16_ohm_m2": 23.9}, "ground_state": {"method": "r²SCAN", "program": "dft", "energy_above_hull_meV_per_atom": 67, "magnetic_order": "none"}, "notes_on_the_results": {"notes": ["The plasma frequency is 4.40 eV along a, 4.25 normal to the ab plane and 3.79 along b, with a root mean square of 4.15. On their own k-mesh, these sums have 0.24 states per eV and atom at the Fermi level.", "The resistivity times λ is 18.5 × 10⁻¹⁶ Ω m² at 4° from a, 19.5 at 4° from the normal to the ab plane and 23.9 along b, with a harmonic mean of 20.4."]}, "run_times": {"this_property": ["r²SCAN single point with band energies, 8 runs (13 atoms, 240 k-points): from 9 s (bands at 320 k-points) to 47 s (bands at 1,095 k-points) on 16 vCPUs (AMD EPYC), summing to 2.4 min.", "BoltzTraP2, band interpolation and Boltzmann transport, 4 runs (13 atoms, 6 bands): from 7 s (125 irreducible k-points) to 31 s (2,191 irreducible k-points) on 4 vCPUs (AMD EPYC), summing to 57 s.", "Together these used 43 vCPU-minutes."]}}